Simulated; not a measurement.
{"formula": "Zr5GeBi2", "space_group": "Pbam", "property": "optical response and colour of a metal", "method": {"name": "r²SCAN", "program": "dft", "known_error": "In our tests on 21 metals, its reflectance near 633 nm missed the measured one by 4 percentage points in the median, but by 19 to 28 in copper, TiN and AuAl₂, and in an earlier test by 38 in VN."}, "notes": ["The spectrum is that of independent particles, without local fields or spin–orbit coupling. The free electrons' damping isn't calculated, but taken as 0.1 eV. The transitions between bands are smeared by 0.1 eV, and their lifetimes, which would smooth peaks and dips, are left out.", "A reflectance is a flat surface's at normal incidence, and the colour is that of its mirror reflection in daylight. They and ε are means over polarisations. The film is free-standing and has that mean ε, and the sunlight is AM1.5G. The sphere is far smaller than the wavelength, and a value for a range is a mean over photon energy.", "The lowest plasmon is taken as the first energy at which ε₁ rises through zero with an ε₂ under 2, or under 5 if that zero is sharp. The strongest peak of energy loss can lie far higher. Over 8 eV ε₁ often grazes zero, so the plasmon can be many eV wide, and another zero could have counted. Its energy hasn't been tested against measurement."], "structure": {"cell": {"a": 7.565, "b": 11.639, "c": 4.179}, "sites": [["Zr", "2a", 0, 0, 0], ["Zr", "4g", 0.133, 0.2937, 0], ["Zr", "4h", 0.2052, 0.571, 0.5], ["Ge", "2c", 0, 0.5, 0], ["Bi", "4h", 0.0874, 0.8239, 0.5]], "relaxed_in": "r²SCAN", "starting_structure": "a calculated one from the Alexandria database"}, "values": {"unscreened_plasma_energy_of_free_electrons_eV": 1.94, "least_unscreened_plasma_energy_over_polarisations_eV": 1.8, "polarisation_of_plasmon_and_onset": "along c", "lowest_plasmon_eV": 16.75, "interband_onset_eV": null, "reflectance_percent": {"450 nm": 41, "550 nm": 49, "633 nm": 50, "650 nm": 51}, "permittivity_at_633_nm": {"ε1": 2.9, "ε2": 19}, "interband_ε2": {"0.5 eV": 47, "0.75 eV": 40, "1 eV": 35, "1.25 eV": 29, "1.5 eV": 23, "2 eV": 19, "3 eV": 12, "5 eV": 11}, "colour_CIELAB": {"L*": 76, "a*": -2, "b*": 7, "C*": 8}, "sunlight_absorbed_by_an_opaque_piece_percent": 47, "daylight_through_a_10_nm_film_percent": 26, "width_of_hyperbolic_range_eV": 0.0, "absorption_of_a_small_sphere_in_water_um2_per_um3": {"400 to 700 nm": 15, "700 to 1350 nm": 5.2}, "mean_interband_ε2_from_800_to_2500_nm": 34}, "ground_state": {"method": "r²SCAN", "program": "dft", "energy_above_hull_meV_per_atom": 89, "magnetic_order": "none"}, "notes_on_the_results": {"notes": ["The free electrons' plasma energy is 1.94 eV (2.0 along a, 1.8 along b and 2.0 along c). The plasmon is given for light polarised along c, where the crystal conducts best. That polarisation's ε₁ first rises through zero at 0.53 eV, but with an ε₂ of 41 that is too damped to count as a plasmon. The lowest zero that is sharp, or has little loss, is the plasmon at 16.75 eV.", "For light polarised along c, the ε₂ of the transitions between bands is already over 1 at 0.3 eV, the lowest energy that is looked at, so no onset is given. A clear window, in which it stays under 1 just above the plasmon, is looked for only where the plasmon lies under 5 eV.", "At 633 nm, depending on the polarisation, it reflects 51% along a, 53% along b and 47% along c, a contrast of 6 points.", "The absorption of a small sphere of it in water has no strong, clear peak between 0.5 and 5 eV, but rises to 39 μm² per μm³ by 5 eV. The sphere's plasmon needs ε₁ near −3.5 and a small ε₂.", "From 4.95 eV to 5.46 eV, ε₁ is negative for one polarisation and positive for another, and that is the widest of several such stretches. But to count as hyperbolic it has to be larger in size than ε₂ in both, and no such range is 0.05 eV wide. Within that stretch it comes nearest at 5.26 eV, where ε is 2.0 + 12i along a, 2.2 + 13i along b and −2.2 + 13i along c."]}, "run_times": {"this_property": ["r²SCAN single point with independent-particle optics (16 atoms, 168 k-points, 84-point k-mesh for the optics, 259 bands, k·p interpolation between the k-points): 80 s on 16 vCPUs (Intel Xeon)."]}}